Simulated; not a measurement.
{"material": "amorphous Si₆₃Zn₃₇ oxide", "nominal_atomic_percent": {"O": 61.98, "Si": 23.95, "Zn": 14.07}, "how_its_cells_were_made": "The learned potential PET-MAD-S 1.6 cooled 6 melts of about 100 atoms (starting temperature 3700 to 4100 K) at 82 to 90 K/ps, with its pressure corrected to DFT's, to 45% of their starting temperature, and then to 300 K in a few ps. VASP, in r²SCAN+rVV10 without spin, then relaxed each glass's atoms and volume at 0 K. Springs kept the hot anions from pairing. So fast a quench leaves more disorder than a real glass has, and the composition may really crystallise or unmix.", "cells": 6, "density": {"method": "The volume that VASP's r²SCAN+rVV10 gave after the learned potential's quench.", "known_error": "It was 4% from the measured density (root mean square) in 45 oxide glasses and dense films.", "g_per_cm3": 3.13}, "thermal_conductivity": {"method": "Calculated by the harmonic theory of Allen and Feldman, in r²SCAN+rVV10 without spin, by our plane-wave PAW DFT code. That relaxed each cell's atoms again at its volume, to 0.003 eV/Å, and found its force constants by perturbation theory, at 500 eV and Γ. They were interpolated to 4×4×4 wavevectors, with the long-ranged forces of the Born charges. A mode's diffusivity sums its couplings to the others by the heat flux, and we gave that sum's delta function a Gaussian's standard deviation of 1.3 to 1.4 meV, which is four spacings of the lower half of the modes. The modes have Bose–Einstein statistics, and the structure is frozen at every temperature. Anharmonicity, the long free paths of sound waves, any electrons' heat and a film's interfaces are left out.", "known_error": "It usually reads low, and it failed its check on films. For about 55 bulk oxide glasses at room temperature, it gave a median 0.8 of the measured value, and 0.65 to 1.1 for eight in ten. About a quarter of those were measured as diffusivities, which we multiplied by our own heat capacities. For 19 oxide and nitride films the median was 0.8 too, but that range was 0.5 to 1.6, and it predicted the changes between one laboratory's films no better than assuming none. In–Zn and In–Ga–Zn oxides read 0.45 to 0.75, and no oxide of Hf or Zr could be checked. Other temperatures are nearly unchecked, and the cold values can be much lower still, as Si₃N₄'s was at 100 K.", "numerical_tests": "In tests on three to fourteen oxide cells each, other k-points, a higher cutoff or HSE06 moved the value at 300 K by under 2%. Twice the atoms moved Al₂O₃'s by 2%, and SiO₂'s by −1 ± 8%. VASP's force constants, with our own sum, agreed within 3% in two cells.", "at_300_k_w_per_m_k": 0.738, "its_standard_error_over_the_cells": 0.006, "by_cell_at_300_k_w_per_m_k": {"1": 0.738, "2": 0.761, "3": 0.739, "4": 0.719, "5": 0.739, "6": 0.729}, "thermal_diffusivity_at_300_k_mm2_per_s": 0.376, "by_temperature_w_per_m_k": {"100 K": 0.41, "150 K": 0.54, "200 K": 0.628, "250 K": 0.691, "300 K": 0.738, "400 K": 0.802, "500 K": 0.843, "600 K": 0.869}}, "minimum_thermal_conductivity": {"method": "Cahill and Pohl's formula, for comparison, with the speeds of sound from Voigt's averages of VASP's r²SCAN+rVV10 elastic constants. For those a learned potential proposed how the ions follow a strain.", "known_error": "For about 75 oxides and nitrides, the value at 300 K was a median 1.0 times the measured one, and 0.7 to 1.6 for eight in ten. Such cells' Young's moduli average about a fifth under the measured ones, so the speeds are probably a tenth low.", "longitudinal_and_transverse_speeds_km_per_s": [5.09, 2.87], "at_300_k_w_per_m_k": 0.94, "at_high_temperature_w_per_m_k": 1.1}, "thermodynamics": {"method": "Our harmonic sums over the same r²SCAN+rVV10 modes of our DFT code, at constant volume.", "known_error": "They weren't checked against measurements. They leave out anharmonicity, expansion, the glass transition and the configurational entropy.", "heat_capacity_j_per_g_k": {"100 K": 0.26, "150 K": 0.383, "200 K": 0.481, "250 K": 0.562, "300 K": 0.627, "400 K": 0.725, "500 K": 0.79, "600 K": 0.833}, "vibrational_entropy_at_300_k_j_per_k_and_mole_of_atoms": 17.2, "zero_point_energy_mev_per_atom": 91.3}, "vibrations": {"method": "Our sums over the same harmonic r²SCAN+rVV10 modes and Allen–Feldman diffusivities of our DFT code, with the cells pooled. A participation ratio is 1 where all atoms share a mode's energy equally.", "known_error": "They weren't checked against measurements. In four cells of various glasses, VASP's wavenumbers agreed within about 5 cm⁻¹ (root mean square). So small a cell describes the lowest band poorly, and overstates a localised mode's participation ratio.", "columns": ["per cent of the modes", "their mean diffusivity in mm²/s", "per cent of the conductivity at 300 K", "their mean participation ratio at Γ", "per cent of the infrared intensity at Γ, by the Born charges of every cell"], "by_wavenumber_per_cm": {"0 to 100": [9.1, 0.642, 23.6, 0.27, 0.5], "100 to 200": [15.6, 0.503, 30.9, 0.36, 1.9], "200 to 300": [12.3, 0.385, 17.3, 0.42, 2.7], "300 to 400": [11.7, 0.299, 11.4, 0.44, 3.9], "400 to 500": [11.5, 0.244, 8.0, 0.39, 10.0], "500 to 600": [7.5, 0.184, 3.3, 0.26, 6.3], "600 to 700": [4.8, 0.17, 1.6, 0.25, 3.5], "700 to 800": [4.7, 0.195, 1.4, 0.24, 3.7], "800 to 900": [4.3, 0.091, 0.5, 0.13, 8.9], "900 to 1000": [5.8, 0.122, 0.6, 0.12, 19.9], "1000 to 1100": [6.9, 0.178, 0.8, 0.17, 24.1], "1100 to 1200": [5.0, 0.225, 0.6, 0.13, 12.9], "1200 to 1300": [0.8, 0.144, 0.0, 0.06, 1.7]}}, "dielectric_response": {"method": "Perturbation theory in r²SCAN+rVV10 by our DFT code, on a shifted 2×2×2 mesh, with the ions' part from the harmonic modes at Γ. One soft mode can dominate that part in a cell, so these are medians over every cell.", "known_error": "These weren't themselves checked against measurements. In 356 oxide cells both constants were a median 2% above those of a method in VASP, whose static constant erred by about 25% against measured oxides. That one was 1.6 to 1.8 times too high for five of nine films with much La or Zr, and only 0.4 to 0.6 of the four highest measured constants, those of Nb₂O₅, SrTa₂O₆, LaLuO₃ and a bismuth borate.", "electronic_dielectric_constant": 2.55, "static_dielectric_constant": 6.31, "mean_born_charges_e": {"O": -1.7, "Si": 3.2, "Zn": 2.0}}, "run_times": ["r²SCAN+rVV10 relaxation, perturbation theory with a field and Allen–Feldman sums in our DFT code, 6 runs (100 atoms): 443 to 532 s each on 16 vCPUs (AMD EPYC)."]}